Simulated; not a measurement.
{"material": "amorphous Hf₂Si₂O₅N₂", "defect": "B in place of Si", "method": "These results are calculated by density functional theory, in the hybrid HSE06 unless a key names another functional. The film is modelled by 6 periodic cells, with no surface, which were chosen from 12 for a low energy, a wide gap and few dangling bonds. First the learned potential PET-MAD-S 1.6 quenched them from the melt at about 70 K/ps, with springs to keep hot anions from pairing. r²SCAN then aged each by keeping whichever of over 100 local disturbances lowered it, and r²SCAN+rVV10 relaxed it to zero stress. Plain r²SCAN then relaxed its atoms once more. Each site is a random Si atom of a cell. The film only relaxes about the defect, and isn't melted or annealed with it, so an impurity that was there during growth may be bonded otherwise. Our plane-wave PAW DFT code relaxed each charge at fixed volume and spin, first in r²SCAN (500 eV) from distorted starts and from the neighbouring charges' structures, and then in HSE06 (450 eV) from the best of those, at Γ. Spin–orbit coupling and zero-point motion are left out. Charged cells have Kumagai and Oba's correction, and vertical levels that of Gake et al., both in our own code, with the film's dielectric constants from perturbation theory in r²SCAN, at Γ in one to three of its cells.", "known_error": "In our tests, mostly on vacancies, H and main-group guests in oxides and nitrides, a site's thermodynamic level in HSE06 moved by 0.05 eV in VASP at the same structures (root mean square), by 0.2 in a cell four times as large, and by 0.2 with 60% more starts, which moved a mean of six sites by 0.1. Most hardly moved, and a few by 1 eV or more. Those starts moved HSE06's vertical levels by 0.4 eV, and formation energies in both HSE06 and r²SCAN by 0.2, apart from two sites in Si₃N₄. Where we compared them, HSE06's gaps of such cells lay from about 1.5 eV under measured ones (SiO₂ and AlN) to about 1 over (Nb₂O₅), so whether a level near an edge is in a real film's gap isn't settled.", "check_against_measurements": "We found no measured level of an identified defect in an amorphous nitride. In HSE06, eleven vertical levels in amorphous oxides were 0.9 eV from measured absorption, photoemission and detrapping energies (root mean square), which misses our bar of 0.6, though an absorption also has the attraction that these leave out. The error in a change was 1.2 eV, against 2.1 for predicting none. HSE06's thermodynamic levels in two silicate glasses failed against redox potentials in melts: under 80% of pairs were in order, and changes were worse than predicting none. A melt compensates each charge and these cells don't, and the errors follow the defect's charge, by about 1 eV for each unit.", "definitions": "A level is the Fermi level at which two relaxed charges are equal in energy, whatever barrier lies between them. A vertical level keeps the atoms of its first charge, and has no attraction between electron and hole. Each method's edges are its own highest filled and lowest empty levels of the same cell with nothing added. They can be tail states, and they and the film's own traps can lie on the miscoordinated atoms that a fast quench leaves. U is the level at which a charge gains an electron less that at which it loses one. It is given only at sites where every carrier is on or beside the defect, and the spin on the B changes in both steps with no bond between anions made or broken, so its mean needn't be the difference of the mean levels. A carrier counts as spread if under about half of it lies in a sphere of 15 atoms' volume. So small a cell can't hold a shallow, hydrogen-like state. A state with no unpaired electron is spin-restricted. Each method has its own state of each charge, which is the lowest that it found, except that one with a spread carrier has to be 0.7 eV lower to count, and one with a carrier trapped elsewhere 0.5 eV. Charges that weren't tried can be lower, as the film itself can trap further carriers. A bond is any contact within 0.45 Å of the covalent radii's sum that no third atom bridges at over 80°. Formation energies have the Fermi level at the method's own valence edge, and exchange atoms with α-rhombohedral B and Si. They leave out what the glass itself gained, where undoing the defect shows a gain. If the B held all the change, its formal valence would be the charge plus 4. An atom's spin or share is that in its Voronoi cell.", "charges_tried": ["0", "−1"], "site": "2 of 6", "place_angstrom": [6.16, 6.86, 0.78], "bonds_of_the_Si_that_was_there_in_r2scan": "O at 1.63, N at 1.70, N at 1.74, N at 1.78 Å", "the_host_cells_atoms_by_number_of_bonds_in_r2scan": {"Hf": {"5": 5, "6": 8, "7": 7}, "N": {"3": 13, "4": 7}, "O": {"2": 19, "3": 27, "4": 4}, "Si": {"4": 20}}, "structure_before_relaxing_made_from_the_r2scan_host": {"lattice_angstrom": [[11.455, 0.449, -0.121], [0.453, 11.034, -0.232], [-0.119, -0.224, 11.105]], "positions_angstrom": {"Hf1": [3.42, 9.98, 8.93], "Hf2": [8.61, 2.33, 2.65], "Hf3": [7.91, 3.06, 6.14], "Hf4": [0.25, 1.92, 4.17], "Hf5": [-0.2, 7.0, 1.95], "Hf6": [10.84, 3.93, 0.81], "Hf7": [9.55, 0.52, 7.88], "Hf8": [0.76, 9.98, 2.59], "Hf9": [3.11, 8.39, 0.63], "Hf10": [9.37, 10.28, 3.95], "Hf11": [5.69, 11.09, 10.83], "Hf12": [2.98, 0.39, 5.94], "Hf13": [1.41, 6.32, 4.52], "Hf14": [5.5, 1.24, 3.21], "Hf15": [6.29, 0.53, 7.94], "Hf16": [3.27, 5.1, 10.76], "Hf17": [2.29, 0.94, 0.86], "Hf18": [9.76, 4.88, 4.41], "Hf19": [0.36, 7.86, 10.0], "Hf20": [6.05, 4.34, 3.21], "N21": [8.46, 10.96, 8.68], "N22": [3.08, 7.4, 5.21], "N23": [2.16, 9.98, 4.39], "N24": [2.19, 0.65, 9.81], "N25": [6.29, 5.25, 1.44], "N26": [8.78, 5.88, 8.66], "N27": [7.44, 10.06, -0.13], "N28": [10.71, 1.06, 9.57], "N29": [4.09, 0.1, 4.29], "N30": [2.78, 10.25, 1.85], "N31": [2.93, 9.82, 6.92], "N32": [2.13, 4.4, 4.07], "N33": [8.01, 3.86, 4.06], "N34": [10.63, 3.36, 5.56], "N35": [4.58, 7.02, 0.16], "N36": [9.26, 3.08, 7.87], "N37": [-0.98, 0.41, 3.71], "N38": [7.49, 3.8, 10.07], "N39": [7.73, 6.61, -0.03], "N40": [6.3, 3.1, 7.65], "O41": [0.54, 2.04, 8.01], "O42": [11.2, 4.92, 7.79], "O43": [0.82, 2.33, 11.0], "O44": [6.53, 8.11, 1.75], "O45": [3.91, 3.89, 6.26], "O46": [6.66, 2.59, 2.12], "O47": [4.42, 1.39, 6.95], "O48": [11.1, 9.52, 8.19], "O49": [9.49, 1.88, 0.83], "O50": [5.96, 2.63, 5.14], "O51": [1.79, 2.24, 2.57], "O52": [4.78, 4.09, 9.86], "O53": [4.21, 9.72, 10.9], "O54": [8.69, 5.34, 6.08], "O55": [2.98, 4.32, 1.33], "O56": [10.85, 6.48, 3.82], "O57": [11.58, 5.56, 1.39], "O58": [7.63, 0.85, 3.7], "O59": [8.05, 1.13, 6.52], "O60": [10.55, 3.53, 2.95], "O61": [0.82, 8.05, 5.99], "O62": [8.17, 8.98, 4.8], "O63": [8.71, 8.35, 9.28], "O64": [10.08, 4.25, 10.18], "O65": [1.64, 4.99, 6.46], "O66": [6.53, 10.06, 6.5], "O67": [4.14, 8.42, 3.0], "O68": [2.09, 8.86, 9.95], "O69": [10.26, 7.17, 10.86], "O70": [8.84, 4.33, 1.4], "O71": [5.84, 1.65, 9.82], "O72": [10.96, 9.1, 3.27], "O73": [1.96, 2.2, 5.59], "O74": [1.64, 7.04, 2.75], "O75": [5.02, 5.92, 3.86], "O76": [0.81, 6.73, 8.41], "O77": [0.7, 11.24, 0.86], "O78": [10.0, 7.54, 6.67], "O79": [10.16, 10.33, -0.39], "O80": [4.31, 3.11, 3.25], "O81": [2.22, 4.58, 9.08], "O82": [7.4, 7.52, 6.89], "O83": [6.23, 10.66, 1.88], "O84": [4.2, 1.37, 1.28], "O85": [5.68, 8.14, 5.05], "O86": [5.38, 10.52, 8.83], "O87": [10.32, 10.22, 5.98], "O88": [8.74, 9.53, 2.18], "O89": [1.95, 6.81, -0.15], "O90": [0.68, 8.61, 1.0], "Si91": [4.51, 7.39, 4.28], "Si92": [2.3, 8.82, 5.71], "Si93": [6.97, 8.68, 5.82], "Si94": [10.39, 0.79, 0.0], "Si95": [8.6, 9.83, 9.92], "Si96": [8.82, 6.91, 10.03], "Si97": [7.32, 9.5, 1.47], "Si98": [8.88, 4.2, 9.13], "Si99": [0.72, 1.46, 9.56], "Si100": [10.81, 3.46, 7.26], "Si101": [5.08, 2.83, 6.51], "Si102": [8.71, 6.62, 7.13], "Si103": [3.57, 9.97, 3.29], "Si104": [2.44, 3.81, 5.62], "Si105": [7.65, 4.93, 0.45], "Si106": [1.17, 5.21, 8.08], "Si107": [10.91, 8.87, 6.72], "Si108": [6.04, 3.24, 9.4], "Si109": [2.82, 3.57, 2.73], "B110": [6.16, 6.86, 0.78]}}, "gap_in_hse06_ev": 4.17, "gap_in_r2scan_ev": 3.25, "levels": [{"charges": "0/−1", "above_valence_edge_in_hse06_ev": 0.85, "below_conduction_edge_in_hse06_ev": 3.33, "above_valence_edge_in_r2scan_ev": 0.29, "notes_on_hse06": ["Here the spin changes on the atoms beside the B, and hardly on the B itself."]}], "vertical_levels": [{"from_charge": "0", "to_charge": "−1", "above_valence_edge_in_hse06_ev": 2.06, "below_conduction_edge_in_hse06_ev": 2.11}, {"from_charge": "−1", "to_charge": "0", "above_valence_edge_in_hse06_ev": -0.15, "below_conduction_edge_in_hse06_ev": 4.33, "notes_on_hse06": ["Here it lies within the valence band."]}], "states_in_hse06": [{"charge": "0", "unpaired_electrons": 1, "carriers": "on or beside the defect", "lowest_of_the_charges_tried_at_fermi_levels": "below 0.85 eV", "formation_energy_in_r2scan_ev": 2.76, "bonds_of_the_added_B": "O at 1.36, N at 1.39, N at 1.48 Å", "atoms_with_most_spin": [{"atom": "N25", "spin": 0.81, "from_the_added_atom_angstrom": 1.5, "bonds": "B at 1.48, Si at 1.76, Hf at 2.29 Å"}], "other_minima": [{"uncorrected_energy_over_this_in_hse06_ev": 0.2, "unpaired_electrons": 1}], "unpaired_electrons_tried_in_either_method": [1], "starts": {"HSE06": 3, "r²SCAN": 9}, "largest_force_ev_per_angstrom": 0.021, "relaxed_positions_of_atoms_that_moved_over_0.15_angstrom": {"Hf3": [7.93, 3.19, 6.25], "Hf4": [0.25, 1.67, 4.24], "Hf5": [-1.07, 7.2, 1.55], "Hf6": [10.85, 4.13, 0.95], "Hf8": [0.76, 9.7, 2.4], "Hf9": [3.12, 8.22, 0.65], "Hf10": [9.31, 10.13, 3.79], "Hf11": [5.7, 10.81, 10.66], "Hf12": [3.12, 0.4, 5.83], "Hf13": [1.36, 6.46, 3.97], "Hf14": [5.5, 1.06, 2.85], "Hf16": [3.16, 4.93, 10.76], "Hf18": [9.95, 4.78, 4.5], "Hf19": [0.4, 7.82, 9.78], "Hf20": [6.11, 4.24, 3.42], "N21": [8.46, 10.8, 8.56], "N22": [2.96, 7.37, 5.04], "N25": [6.42, 5.45, 1.49], "N27": [7.33, 9.59, -0.45], "N29": [4.16, 0.11, 4.11], "N30": [2.79, 10.16, 1.71], "N33": [8.12, 3.77, 4.13], "N34": [10.65, 3.19, 5.67], "N35": [4.48, 6.67, 0.49], "N37": [-1.02, 0.23, 3.65], "N38": [7.45, 4.06, 10.21], "N39": [8.61, 6.74, 0.34], "N40": [6.26, 3.14, 7.84], "O44": [6.37, 7.83, 1.55], "O45": [3.81, 3.98, 6.38], "O47": [4.56, 1.49, 6.76], "O48": [11.21, 9.68, 7.97], "O49": [9.71, 2.22, 0.91], "O50": [6.0, 3.22, 5.32], "O51": [1.85, 2.11, 2.67], "O52": [4.73, 3.86, 10.11], "O53": [4.31, 9.39, 10.66], "O55": [2.79, 4.11, 1.29], "O56": [10.97, 6.41, 4.4], "O57": [11.27, 5.9, 1.82], "O58": [7.61, 0.68, 3.47], "O60": [10.69, 3.44, 3.04], "O61": [0.76, 8.2, 5.78], "O62": [7.99, 8.93, 4.64], "O63": [9.44, 8.45, 9.54], "O65": [1.52, 4.9, 6.39], "O67": [4.29, 8.46, 3.04], "O69": [10.79, 6.73, 10.48], "O70": [8.84, 4.4, 1.61], "O71": [6.1, 1.56, 9.93], "O72": [10.83, 8.88, 3.14], "O74": [1.76, 7.67, 2.43], "O76": [0.99, 6.78, 8.19], "O79": [9.64, 10.85, -0.06], "O83": [6.37, 10.42, 1.63], "O84": [4.26, 1.16, 1.15], "O85": [5.54, 8.07, 5.29], "O86": [5.22, 10.69, 8.68], "O87": [10.12, 10.2, 5.83], "O88": [8.69, 9.05, 1.96], "O90": [0.07, 8.63, 0.72], "Si94": [10.32, 0.96, 0.09], "Si96": [9.23, 6.84, 9.98], "Si97": [7.27, 9.09, 1.17], "Si101": [5.07, 3.04, 6.65], "Si105": [7.89, 5.2, 0.55], "Si107": [10.89, 8.93, 6.56], "Si108": [6.08, 3.2, 9.6], "B110": [5.7, 6.7, 1.15]}}, {"charge": "−1", "unpaired_electrons": 0, "lowest_of_the_charges_tried_at_fermi_levels": "above 0.85 eV", "formation_energy_in_r2scan_ev": 3.05, "correction_included_in_hse06_ev": 0.13, "bonds_of_the_added_B": "O at 1.39, N at 1.42, N at 1.47 Å", "unpaired_electrons_tried_in_either_method": [0], "starts": {"HSE06": 1, "r²SCAN": 7}, "largest_force_ev_per_angstrom": 0.027, "relaxed_positions_of_atoms_that_moved_over_0.15_angstrom": {"Hf4": [0.26, 1.66, 4.23], "Hf5": [-1.11, 7.2, 1.54], "Hf6": [10.82, 4.14, 0.93], "Hf8": [0.76, 9.69, 2.39], "Hf9": [3.12, 8.22, 0.65], "Hf10": [9.3, 10.13, 3.79], "Hf11": [5.7, 10.84, 10.66], "Hf12": [3.12, 0.4, 5.83], "Hf13": [1.36, 6.45, 3.96], "Hf14": [5.51, 1.09, 2.87], "Hf16": [3.18, 4.95, 10.77], "Hf18": [9.96, 4.77, 4.48], "Hf19": [0.41, 7.81, 9.78], "N21": [8.45, 10.81, 8.57], "N22": [2.94, 7.37, 5.05], "N25": [6.4, 5.41, 1.53], "N27": [7.32, 9.62, -0.45], "N29": [4.15, 0.12, 4.12], "N33": [8.14, 3.78, 4.1], "N34": [10.65, 3.17, 5.66], "N35": [4.45, 6.69, 0.51], "N37": [-1.01, 0.21, 3.64], "N38": [7.44, 4.06, 10.21], "N39": [8.6, 6.73, 0.34], "N40": [6.27, 3.15, 7.81], "O43": [0.7, 2.32, 11.1], "O44": [6.33, 7.84, 1.51], "O47": [4.55, 1.48, 6.78], "O48": [11.2, 9.68, 7.98], "O49": [9.74, 2.2, 0.91], "O50": [6.02, 3.13, 5.27], "O51": [1.86, 2.1, 2.67], "O52": [4.71, 3.88, 10.05], "O53": [4.3, 9.43, 10.67], "O55": [2.76, 4.12, 1.27], "O56": [10.99, 6.41, 4.42], "O57": [11.24, 5.91, 1.84], "O58": [7.62, 0.68, 3.5], "O60": [10.72, 3.44, 3.03], "O61": [0.74, 8.23, 5.78], "O62": [7.97, 8.92, 4.64], "O63": [9.42, 8.44, 9.54], "O67": [4.29, 8.48, 3.08], "O69": [10.78, 6.73, 10.47], "O70": [8.85, 4.37, 1.56], "O71": [6.08, 1.58, 9.91], "O72": [10.82, 8.86, 3.13], "O74": [1.77, 7.68, 2.43], "O76": [0.97, 6.79, 8.18], "O79": [9.65, 10.84, -0.07], "O83": [6.37, 10.44, 1.64], "O84": [4.26, 1.17, 1.16], "O85": [5.52, 8.07, 5.32], "O86": [5.22, 10.69, 8.68], "O87": [10.1, 10.2, 5.84], "O88": [8.67, 9.06, 1.96], "O90": [0.06, 8.62, 0.72], "Si94": [10.34, 0.95, 0.08], "Si96": [9.21, 6.83, 9.98], "Si97": [7.24, 9.1, 1.17], "Si101": [5.09, 3.03, 6.6], "Si105": [7.81, 5.21, 0.61], "Si107": [10.88, 8.94, 6.57], "Si108": [6.08, 3.22, 9.58], "B110": [5.71, 6.65, 1.17]}}]}